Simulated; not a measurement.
{"formula": "Mn2CoInN", "space_group": "P4/mmm", "property": "plasma frequency and Fermi velocity", "method": {"name": "r²SCAN", "program": "The DFT code and BoltzTraP2 26.3.1", "known_error": "In our tests on 28 metals, its plasma frequencies missed the measured ones by 13% in the median and were mostly too high, most of all in the magnets Fe and FeSn, at 1.7 and 2.6 times the measured."}, "notes": ["BoltzTraP2 interpolated the bands from 3186 irreducible k-points. The sums over the Fermi surface are at 300 K, without spin–orbit coupling, averaged over magnetic domains. The plasma frequency is Drude's, unscreened. All electrons are taken to have one mean free path λ, which isn't calculated. Correlations that make electrons heavier are left out.", "These are the figures of the magnetic order that is given, and can change much with that order.", "The remaining notes are on the crystal's structure and ground state.", "r²SCAN can give a metal moments that are too large, or that the real one lacks, and can choose the wrong order.", "r²SCAN's large moments on Mn made several metals' volumes over 5% too large in our tests."], "caution": "The crystal's structure or ground state is in some doubt; see the notes after the results.", "structure": {"cell": {"a": 3.99, "c": 4.022}, "sites": [["Mn", "2e", 0, 0.5, 0.5], ["Co", "1a", 0, 0, 0], ["In", "1c", 0.5, 0.5, 0], ["N", "1b", 0, 0, 0.5]], "relaxed_in": "r²SCAN", "starting_structure": "a calculated one from the Alexandria database"}, "values": {"plasma_frequency_eV": 2.02, "rms_fermi_velocity_1e5_m_per_s": 2.68, "resistivity_times_mean_free_path_1e-16_ohm_m2": 34.2, "lowest_plasma_frequency_eV": 1.95, "highest_plasma_frequency_eV": 2.06, "resistivity_times_mean_free_path_along_best_axis_1e-16_ohm_m2": 33.3, "resistivity_times_mean_free_path_along_worst_axis_1e-16_ohm_m2": 35.9}, "ground_state": {"method": "r²SCAN", "program": "dft", "energy_above_hull_meV_per_atom": 140, "magnetic_order": "antiferromagnetic"}, "notes_on_the_results": {"notes": ["The plasma frequency is 2.06 eV in the ab plane and 1.95 along c, with a root mean square of 2.02. On their own k-mesh, these sums have 0.28 states per eV and atom at the Fermi level.", "The resistivity times λ is 33.3 × 10⁻¹⁶ Ω m² in the ab plane and 35.9 along c, with a harmonic mean of 34.2.", "The remaining notes are on the crystal's structure and ground state.", "In its magnetic order, a distortion strains the crystal by up to 2.8%, which is averaged out in the structure that is given."]}, "run_times": {"this_property": ["r²SCAN single point with band energies, 11 runs (10 atoms, 864 k-points, spin-polarised): from 38 s (bands at 320 k-points) to 1.9 min (bands at 797 k-points) on 16 vCPUs, summing to 11 min.", "BoltzTraP2, band interpolation and Boltzmann transport, 3 runs (10 atoms, 10 bands): from 5 s (163 irreducible k-points) to 9 s (1,233 irreducible k-points) on 4 vCPUs (AMD EPYC), summing to 19 s.", "BoltzTraP2, band interpolation and Boltzmann transport (10 atoms, 10 bands, 3,186 irreducible k-points): 31 s on 32 vCPUs (AMD EPYC).", "Together these used 3.1 vCPU-hours."]}}